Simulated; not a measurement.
{"property": "core-level binding energies and their shifts (XPS)", "surface": "bare Pt(111)", "species": "What this step leaves on the surface.", "step": "Dissociative adsorption, on bare Pt(111): GaMe₃ dissociates at its bond to Me", "equation": "GaMe₃ → GaMe₂* + Me*", "notation": "A star marks what is bound to the surface. Me is methyl.", "molecules": ["GaMe₃, trimethylgallium (TMGa)"], "structure_from": "r²SCAN+rVV10 in our DFT code relaxed it, after a search with a learned potential. In that functional the step's energy is -2.69 eV, where a negative one is downhill. That doesn't show that the step occurs, and the product may have lower forms.", "series": ["Core levels after a step on several surfaces: GaMe₃ dissociates at its bond to Me, changing the surface", "Core levels after a step on bare Pt(111): MMe₃ dissociates at its bond to Me, changing the central atom M"], "slab": "The slab was cut from the bulk crystal, with 4 atomic layers. The lowest 2 are held at the bulk's places. Here its cell has 64 Pt, Ga, 3 C and 9 H in all, on 1.07 nm², which makes 0.94 of the added species per nm².", "definition": "A binding energy is the energy that takes one electron out of that atom's core shell, with the other electrons relaxed and the nuclei held, as in the main line of an X-ray photoelectron spectrum (XPS). It counts from the Fermi level. For a shift from a gas, the clean face's work function is added. A shift is this line less the other, so that a positive one is a higher binding energy. Its initial-state part is the change in the depth of the shell's Kohn–Sham level without a hole, and its final-state part is the rest, which is negative where the hole is better screened. Satellites, multiplets and vibrations are left out.", "method": "Plane-wave PAW DFT in VASP 6.6.1, in r²SCAN, RPBE and PBEsol, all on that one structure, with a cutoff of 450 eV, real-space projectors, Gaussian smearing of 0.15 eV, a Γ-centred 3×3 mesh, and the Coulomb kernel cut off across the vacuum. The PAW files are Pt, Ga_d, C and H. Each energy is the difference of two self-consistent total energies, with and without the hole (ΔSCF). The hole is spherical and has no spin, and the rest of the core is frozen. The runs have no spin. The electron goes to the Fermi level. Our own classical correction, for a charge and its mirror image with the calculated dipole, takes out the repulsion of the hole's periodic images. Charges are Bader's, from critic2, and count the hole's own. They're only a rough guide to a shift, since a hole makes its atom's basin swell, and the border between two atoms of one element moves easily. So a species' gain of Bader electrons overstates what the hole draws from the slab, most of all where its atom is bonded to the surface. A bond here is a distance within about 0.4 Å of the sum of two covalent radii.", "scale": "The calculation gives only differences, so each functional is made to match one measured line of each element, which no shift depends on: Ga 2p3/2 at 1116.4 eV from the Fermi level in gallium (as given by the X-Ray Data Booklet); C 1s at 290.84 eV in CH4 gas (as given by Wang and Chong, 2025); Pt 4f7/2 at 71.07 eV from the Fermi level in platinum (as given by NIST Technical Note 1289).", "known_errors": "Our lab check was on faces of metals, clean and with atoms or small molecules. r²SCAN missed 19 measured shifts of the substrate's own top atoms by 0.07 eV on average, or 20% of their mean size (RPBE by 0.06 eV and PBEsol by 0.06 eV), and by 0.1 at most, and had the right sign in 15 of the 15 of 0.2 eV or more. It missed 34 binding energies by 0.20 eV on average, or 0.05% (RPBE by 0.26 eV and PBEsol by 0.27 eV), and by 0.7 at most. In a change of those from one species or surface to another it missed by 0.29 eV, or 23% of the changes' mean size. That met our own marks. It had no case like this one, with such a species on this sort of substrate, so these values' errors may be larger. The scale of Ga is set in a metallic crystal, and carries over to other materials less well. On such scales r²SCAN's binding energies of gases were off from measurements by -0.1 to +0.1 eV for Sn, -1.2 to -0.3 eV for Ti, -1.1 to -0.3 eV for Cr, +0.3 to +0.4 eV for Fe and +0.2 to +0.9 eV for Co (at most 0.3%), and no other element was tested. A distance between such a line and another element's has that error too, and shifts between like compounds should be surer. On the molecules by which we chose the PAW files, r²SCAN's shifts differed on average from those of all-electron PySCF, whose whole core relaxes, by 0.04 eV for Ga (2%; 4 molecules; 0.29 eV in the final-state part alone), 0.05 eV for C (1%; 10 molecules; 0.03 eV in the final-state part alone) and 0.03 eV for Pt (2%; 3 molecules; 0.05 eV in the final-state part alone). In tests on Al, Cu or Ru, a line moved by 0.02 eV on average and 0.07 at most with the holes twice as far apart, at the same coverage (6 holes, in PBEsol); by 0.01 eV on average and 0.02 at most with a finer k-mesh (6 holes, in PBEsol); by 0.04 eV on average and 0.14 at most with a cutoff of 600 eV and exact projectors (6 holes, in r²SCAN). At the top of a tall species the holes' distance moved one by 0.11 eV. No thicker slab of a metal was tested. No shift of a surface species from a free molecule was checked against measurements, and such a one also has the error of the face's vacuum level. The lines are for this coverage, and include the field of the species in the other cells. In three PBEsol tests outside metals, a quarter of the coverage moved a line by 0.14 to 0.37 eV, or 14 to 27% of the species' change to the vacuum level. A line also depends on its structure: bonds 0.02 Å shorter moved one molecule's Hf 4f by 0.22 eV.", "doubts_on_the_structure": ["The program warned of the electronic state or energy of the path's end (unconfirmed nonmagnetic state)."], "substrate": {"about": "Its own lines are of a hole in a supercell of 64 atoms of the bulk crystal, at the slab's calculated lattice. The scales' crystals have lattices of their own, so even a pure metal's line can differ a little from the one that sets its scale.", "binding_energy_eV": {"Pt 4f7/2": {"r²SCAN": 71.06, "RPBE": 71.06, "PBEsol": 71.06}}, "clean_face's_work_function_eV": {"r²SCAN": 5.79, "RPBE": 5.53, "PBEsol": 5.84}, "work_function_with_the_species_in_r²SCAN_eV": 5.17}, "lines": [{"line": "Ga 2p3/2", "atom": "Ga1", "which_is": "Ga in C2H6Ga, bonded to 2 C, and to 3 Pt of the surface", "atoms_like_it_with_itself": 1, "bond_lengths_ang": {"C": [1.98, 1.99], "surface Pt": [2.55, 2.65, 2.72]}, "height_over_the_clean_face's_outermost_heavy_atom_ang": 2.1, "binding_energy_eV": {"r²SCAN": 1115.84, "RPBE": 1115.86, "PBEsol": 1115.81}, "shifts": [{"from": "free GaMe3's Ga bonded to 3 C", "eV": {"r²SCAN": -1.53, "RPBE": -1.62, "PBEsol": -1.42}, "initial-state_part_in_r²SCAN_eV": 1.38, "final-state_part_in_r²SCAN_eV": -2.91}], "in_r²SCAN": {"bader_charge_without_and_with_the_hole_e": [1.11, 1.23], "species'_gain_of_bader_electrons_with_the_hole": 0.79, "correction_for_the_hole's_images_already_included_eV": -0.01}}, {"line": "C 1s", "atom": "C2", "which_is": "C in CH3, bonded to 3 H, and to Pt of the surface", "atoms_like_it_with_itself": 1, "bond_lengths_ang": {"H": [1.09, 1.09, 1.09], "surface Pt": [2.05]}, "height_over_the_clean_face's_outermost_heavy_atom_ang": 2.3, "binding_energy_eV": {"r²SCAN": 282.94, "RPBE": 283.01, "PBEsol": 283.0}, "shifts": [{"from": "free GaMe3's C bonded to 3 H and Ga", "eV": {"r²SCAN": -0.85, "RPBE": -1.01, "PBEsol": -0.84}, "initial-state_part_in_r²SCAN_eV": 1.98, "final-state_part_in_r²SCAN_eV": -2.83}], "in_r²SCAN": {"bader_charge_without_and_with_the_hole_e": [-0.14, -1.05], "species'_gain_of_bader_electrons_with_the_hole": 0.78, "correction_for_the_hole's_images_already_included_eV": -0.02}}, {"line": "C 1s", "atom": "C3", "which_is": "C in C2H6Ga, bonded to 3 H and Ga", "atoms_like_it_with_itself": 2, "bond_lengths_ang": {"H": [1.09, 1.09, 1.09], "Ga": [1.98]}, "height_over_the_clean_face's_outermost_heavy_atom_ang": 3.2, "binding_energy_eV": {"r²SCAN": 282.51, "RPBE": 282.64, "PBEsol": 282.62}, "shifts": [{"from": "free GaMe3's C bonded to 3 H and Ga", "eV": {"r²SCAN": -1.28, "RPBE": -1.38, "PBEsol": -1.22}, "initial-state_part_in_r²SCAN_eV": 1.13, "final-state_part_in_r²SCAN_eV": -2.41}], "in_r²SCAN": {"bader_charge_without_and_with_the_hole_e": [-0.42, -1.23], "species'_gain_of_bader_electrons_with_the_hole": 0.51, "range_of_the_like_atoms'_initial-state_shifts_from_this_one_eV": [0.0, 0.05], "correction_for_the_hole's_images_already_included_eV": -0.08}}, {"line": "Pt 4f7/2", "atom": "Pt4", "which_is": "surface Pt bonded to 9 Pt, and to C of the species", "atoms_like_it_with_itself": 1, "bond_lengths_ang": {"Pt": "2.77 to 2.93", "species C": [2.05]}, "height_over_the_clean_face's_outermost_heavy_atom_ang": 0.2, "binding_energy_eV": {"r²SCAN": 71.53, "RPBE": 71.44, "PBEsol": 71.4}, "shifts": [{"from": "the substrate's own line", "eV": {"r²SCAN": 0.47, "RPBE": 0.38, "PBEsol": 0.34}, "initial-state_part_in_r²SCAN_eV": -0.01, "final-state_part_in_r²SCAN_eV": 0.48}], "in_r²SCAN": {"bader_charge_without_and_with_the_hole_e": [0.07, 0.09], "correction_for_the_hole's_images_already_included_eV": 0.0}}, {"line": "Pt 4f7/2", "atom": "Pt5", "which_is": "surface Pt bonded to 9 Pt, and to Ga of the species", "atoms_like_it_with_itself": 3, "bond_lengths_ang": {"Pt": "2.77 to 2.82", "species Ga": [2.65]}, "height_over_the_clean_face's_outermost_heavy_atom_ang": 0.0, "binding_energy_eV": {"r²SCAN": 70.9, "RPBE": 70.86, "PBEsol": 70.86}, "shifts": [{"from": "the substrate's own line", "eV": {"r²SCAN": -0.17, "RPBE": -0.2, "PBEsol": -0.2}, "initial-state_part_in_r²SCAN_eV": -0.38, "final-state_part_in_r²SCAN_eV": 0.21}], "in_r²SCAN": {"bader_charge_without_and_with_the_hole_e": [-0.14, -0.06], "correction_for_the_hole's_images_already_included_eV": 0.0}}], "agreement_of_the_functionals": {"shifts_whose_sign_they_agree_on": 5, "shifts_whose_sign_they_disagree_on": 0, "their_mean_span": "0.14 eV, or 16% of the shifts' mean size"}, "clean_face's_top_atoms'_binding_energies_in_r²SCAN_eV": ["Pt bonded to 9 Pt, 0.0 Å deep: 70.72", "Pt bonded to 12 Pt, 2.3 Å deep: 71.01"], "structure": {"about": "In Å, with z along the outward normal. The atoms with lines are numbered, and the rest of the species and the slab's nearest atoms follow.", "cell_ang": [[11.102, 0.0, 0.0], [-5.551, 9.615, 0.0], [0.0, 0.0, 22.0]], "atoms": ["Ga1 0.00 0.00 0.00", "C2 -2.99 1.78 0.13", "C3 -0.75 -1.51 1.05", "Pt4 -2.88 1.73 -1.92", "Pt5 -1.48 -0.69 -2.09", "H -2.18 2.42 0.50", "H -2.88 0.76 0.50", "H -3.96 2.18 0.42", "C 0.68 1.57 1.02", "H 1.76 1.44 1.11", "H 0.22 1.53 2.01", "H 0.49 2.54 0.56", "H -0.09 -2.37 0.93", "H -0.78 -1.21 2.10", "H -1.75 -1.80 0.72", "Pt 1.33 -0.69 -2.06", "Pt -0.08 1.74 -2.10", "Pt -5.64 1.72 -2.14", "Pt -2.86 -3.09 -2.14", "Pt -4.25 -0.69 -2.14", "Pt -4.25 4.13 -2.14", "Pt -2.84 0.13 -4.37", "Pt -0.07 -3.10 -2.15", "Pt -1.46 4.14 -2.14", "Pt -0.07 0.11 -4.39", "Pt -1.46 -2.27 -4.41", "Pt -4.22 2.51 -4.39", "Pt -1.47 2.50 -4.37", "Pt -4.24 -5.49 -2.14", "Pt -8.39 1.72 -2.15"]}, "run_times": ["the ground state of a slab in VASP, in PBEsol and then RPBE and then r²SCAN (77 atoms): 1,666 s on 16 vCPUs (AMD EPYC).", "a core hole of a slab in VASP, in PBEsol and then RPBE and then r²SCAN, 5 runs (77 atoms): 1,543 to 2,901 s each on 16 vCPUs (AMD EPYC, Intel Xeon)."]}